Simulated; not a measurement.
{"formula": "Ag2CuI3", "space_group": "Cmc2_1", "property": "Bader charges", "method": {"name": "r²SCAN+rVV10, with Bader's analysis of the density", "program": "our DFT code", "known_error": "In our tests on over 100 crystals, our DFT code's and VASP's mean charges of an element differed by 0.01 e in the median, and by about 0.3 e at most, in perchlorates, where our DFT code's match a calculation with all the electrons."}, "notes": ["A Bader charge is not an oxidation state: in a salt it's usually smaller, and in an alloy it also counts how the atoms share the space.", "Our own script averages the atoms' charges, and gives any maximum of the density on a bond between two like atoms of a non-metal or metalloid to those atoms.", "The values leave out spin–orbit coupling.", "The remaining notes are on the crystal's structure and ground state.", "r²SCAN binds monovalent Cu in halides too weakly against divalent Cu and the metal, by 0.3 to 0.5 eV for each Cu atom in our tests against measurement. So it makes the real CuCl, CuBr and CuI unstable, and halides with less Cu too stable.", "r²SCAN+rVV10 puts Cu's and Ag's filled d levels too high, so such a compound's gap is typically 1 to 2 eV too narrow, and can close.", "With spin–orbit coupling a gap in r²SCAN+rVV10 is usually too narrow, so it needn't be nearer the real one than the gap without."], "structure": {"cell": {"a": 13.406, "b": 7.762, "c": 7.313}, "sites": [["Ag", "8b", 0.1619, 0.1708, 0], ["Cu", "4a", 0, 0.341, 0.4971], ["I", "4a", 0, 0.3551, 0.8515], ["I", "8b", 0.1569, 0.1767, 0.3857]], "relaxed_in": "r²SCAN+rVV10", "starting_structure": "a calculated one from the Alexandria database"}, "values": {"mean_charges_e": {"Ag": 0.33, "Cu": 0.38, "I": -0.35}, "mean_basin_volumes_Å3": {"Ag": 25.0, "Cu": 16.7, "I": 41.1}}, "ground_state": {"method": "r²SCAN+rVV10", "program": "our DFT code", "energy_above_hull_meV_per_atom": 25, "magnetic_order": "none"}, "run_times": {"this_property": ["Our DFT code, r²SCAN+rVV10 single point with Bader charges (12 atoms, 5×5×5 k-mesh): 2.2 min on 4 vCPUs (Intel Xeon)."]}}